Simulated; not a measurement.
{"step": "AlI* → Al* + I*", "face": "Mo(110)", "about": "Part of a network of reactions for the thermal atomic layer deposition of Mo on itself. The slab was cut from the crystal at rev-vdW-DF2's lattice (a = 3.149 Å), and is 6.7 Å thick, with its lowest 50% of atoms held. In rev-vdW-DF2's tests of this slab with Cl, CO and an adatom, a finer k-mesh than the energies' moved an energy of adsorption by up to 0.03 eV (1.5%), a wider cell (where the site was the same) by 0.02 eV (0.8%), and more held layers by 0.02 eV (0.9%), where the percentages are of those energies' mean size. ", "method": "Plane-wave PAW DFT in our DFT code. rev-vdW-DF2 made the structures and vibrations, from starts that learned potentials proposed, and r²SCAN+rVV10, optB88-vdW and RPBE are single points on those structures. optB88-vdW is close kin to rev-vdW-DF2, so their agreement shows little, and RPBE has no dispersion, so it binds large fragments too weakly. A star marks what is adsorbed. Each fragment is alone in its cell on a clean face, where a film that grows is crowded and rough. Energies are electronic, with no zero-point energy unless they say so. The slab is Mo64, with its lowest 32 atoms held, in a cell of 1.12 nm² by 25 Å, with a dipole correction. Its k-mesh is 2×2 shifted for structures and 3×3 for energies, which are extrapolated from a Gaussian smearing of 0.2 eV. Each energy had a search for lower electronic states. rev-vdW-DF2's also tested for a magnet, and the other methods have spin only where it found one. Wavenumbers are with the slab held still, so by the reduced mass the stretch of a bond to one of its atoms is too low, by up to about half where that atom is much the lighter. Reactants and products are each at their lowest found, and apart, from runs that aren't among those timed here. Free molecules and solids were relaxed in rev-vdW-DF2 too, in cells and meshes of their own, and each method has one cutoff for them and the slab. Atoms count as bonded within 1.22 times the sum of their covalent radii plus 0.1 Å, and hollows of different stacking aren't told apart.", "search": "The learned potential PET-MAD began 18 scans and 40 guesses with the bonds half made, and refined the lowest, which it also tried at 24 other places. Another learned potential climbed from 32 copies of the lowest tops. A second search began from a low pose of AlI* that DFT had relaxed. DFT tried 3 of the lowest paths, and a lower one may exist. Moves between sites and conformers are taken to be faster than the step. One calculator jumped between all these structures, which is the likely cause of any warning on its trajectory's energy.", "known_errors": ["Against 15 barriers of small molecules on Ru, Rh, Ir and NiAl, derived from measurements (three are those of functionals that match molecular beams, one of them RPBE), the mean absolute error was 0.41 eV (46% of the mean size) in rev-vdW-DF2, 0.50 (55%) in r²SCAN+rVV10, 0.35 (39%) in optB88-vdW and 0.16 (18%) in RPBE. On average rev-vdW-DF2 put the 7 from the gas 0.56 eV (77%) too low, the 5 splittings on the surface 0.29 eV (31%) too low and the 3 recombinations 0.28 eV (22%) too high. In rev-vdW-DF2, 29 differences between them of over 0.2 eV (0.87 on average) were 58% off, and 86% had the right sign. So rev-vdW-DF2 missed our pass mark (0.2 eV and 25%, with differences under 50% off and 85% right in sign). RPBE met it. Trends between faces are barely tested. No measured case had a halogen, a precursor or a large ligand, or was on Mo or a silicide.", "In all 26 whole reactions that were checked against tabulated enthalpies (of metal halides, carbonyls and RuO₄), all four methods put the way from the gaseous precursor to the film too far uphill, by a mean 1.6 to 1.9 eV a molecule (47% to 57% of the mean size). Their spread doesn't show this error, and how it's shared among the steps is unknown.", "A random 162 steps were searched again on PET-MAD alone, about three times as hard and from another seed. In rev-vdW-DF2 its top was over 0.1 eV lower (about 14% of a typical barrier) in 24, and that much higher in 11. Only 10 of the lower ones were converged saddles that lead to the products, and those were at most 0.5 eV lower.", "As a test of the program alone, VASP made r²SCAN+rVV10 single points on the same structures for 1099 steps of smaller fragments without spin. Its barriers differed from our DFT code's by a mean 0.004 eV (0.6% of their mean size), and by at most 0.03."], "outcome": "The top is a saddle that was converged on DFT's forces, with a negative curvature along its mode. DFT relaxations from its two sides gave the structures before and after it. Those could stop at 0.05 eV/Å, so either may be a shelf and no true minimum.", "top_above_the_reactants_eV": {"rev-vdW-DF2": 0.01, "r²SCAN+rVV10": 0.0, "optB88-vdW": 0.0, "RPBE": 0.01, "range": "0.01 eV, of values near zero (0.01 eV without RPBE)"}, "top_above_the_free_molecule_eV": {"rev-vdW-DF2": -3.2, "r²SCAN+rVV10": -3.66, "optB88-vdW": -3.07, "RPBE": -2.38, "range": "1.28 eV, 42% of their mean size (0.59 eV without RPBE)", "signs": "agree"}, "reaction_energy_eV": {"rev-vdW-DF2": -0.47, "r²SCAN+rVV10": -0.53, "optB88-vdW": -0.49, "RPBE": -0.48, "range": "0.06 eV, 12% of their mean size (0.06 eV without RPBE)", "signs": "agree"}, "rates": {"about": "By transition-state theory, at kT/h over the highest in free energy of the top and the two sides, with no tunnelling, diffusion or count of equivalent paths. Where two fragments meet, a constant is per site, and is to be multiplied by both coverages. The adsorbate's atoms vibrate harmonically on a rigid slab, with imaginary modes and those under 50 cm⁻¹ raised to that, which understates the entropy of what is loosely bound.", "°C": [200, 300, 400], "forward": {"rev-vdW-DF2_zero_point_change_to_the_top_eV": 0.0, "rev-vdW-DF2_prefactor_over_the_top_at_300_°C_per_s": "1.3e+12", "log10_rate_constant_per_s": {"rev-vdW-DF2": [12.1, 12.1, 12.1], "r²SCAN+rVV10": [12.1, 12.1, 12.1], "optB88-vdW": [12.1, 12.1, 12.1], "RPBE": [12.0, 12.0, 12.1], "range": [0.1, 0.1, 0.0], "range_without_RPBE": [0.0, 0.0, 0.0]}}, "backward": {"rev-vdW-DF2_zero_point_change_to_the_top_eV": -0.01, "rev-vdW-DF2_prefactor_over_the_top_at_300_°C_per_s": "2.5e+12", "log10_rate_constant_per_s": {"rev-vdW-DF2": [7.4, 8.3, 8.9], "r²SCAN+rVV10": [6.8, 7.8, 8.5], "optB88-vdW": [7.2, 8.1, 8.8], "RPBE": [7.3, 8.2, 8.8], "range": [0.6, 0.5, 0.4], "range_without_RPBE": [0.6, 0.5, 0.4]}}, "from_the_gas": {"about": "Of an ideal gas that is trapped at every collision, and then either leaves or takes this step, on 15 sites a nm².", "collisions_per_site_and_s_at_10_Pa": [6500.0, 5900.0, 5500.0], "log10_chance_per_collision": {"rev-vdW-DF2": [0.0, 0.0, 0.0], "r²SCAN+rVV10": [0.0, 0.0, 0.0], "optB88-vdW": [0.0, 0.0, 0.0], "RPBE": [0.0, 0.0, 0.0], "range": [0.0, 0.0, 0.0], "range_without_RPBE": [0.0, 0.0, 0.0]}}}, "in_rev-vdW-DF2": {"apart": {"AlI*": "Al to 3 Mo; I to 3 Mo", "Al*": "Al to 4 Mo", "I*": "I to 3 Mo"}, "along_the_path": {"before": {"eV_against_the_top_on_the_structures_mesh": -0.01, "parting_Al1–I2_Å": 3.04, "bonded": "Al to 3 Mo; I to 3 Mo"}, "top": {"eV_against_the_top_on_the_structures_mesh": 0.0, "parting_Al1–I2_Å": 3.16, "bonded": "Al to 3 Mo; I to 4 Mo"}, "after": {"eV_against_the_top_on_the_structures_mesh": -0.32, "parting_Al1–I2_Å": 3.74, "bonded": "Al to 4 Mo; I to 3 Mo"}}, "at_the_top": {"bonds_to_the_slab_Å": {"Al1–Mo(s)": [2.55, 2.74, 2.76], "I2–Mo(s)": [2.81, 2.87, 3.07, 3.37]}, "own_bonds_Å": {"Al1–I2": 3.16}, "bader_charge_e": 0.03, "bader_charges_e": {"Al1": 0.46, "I2": -0.43}, "work_function_eV": {"clean": 4.84, "with_it": 4.45}, "d_band_centre_of_the_bonded_atoms_when_clean_eV": -0.21, "largest_move_of_a_slab_atom_Å": 0.1, "wavenumbers_cm-1": "7i 69 102 120 163 250", "structure_Å": "Al1 0.00 0.00 2.06; I2 3.14 0.13 2.34; Mo(s) -1.32 1.29 0.04; Mo(s) -0.42 -1.41 -0.02; Mo(s) 1.42 1.30 0.08; Mo(s) 4.19 1.26 -0.01; Mo(s) 5.10 -1.36 0.04; Mo(s) 2.31 -1.36 0.04"}}, "notes": ["No barrier was sought between the gas and its adsorbed state."], "run_times": ["a search for a fragment's poses with the learned potential PET-MAD (66 atoms): 95 s on 16 vCPUs (AMD EPYC).", "a search for a step's saddles with the learned potential PET-MAD, 2 runs (66 atoms): 342 to 599 s each on 16 vCPUs (AMD EPYC, Intel Xeon).", "rev-vdW-DF2 search for a saddle and its ends in our DFT code, with the learned potential PET-MAD choosing the steps, 3 runs (66 atoms): 544 to 1,600 s each on 16 vCPUs (Intel Xeon).", "rev-vdW-DF2 relaxation of a slab in our DFT code (64 atoms): 29 s on 16 vCPUs (AMD EPYC).", "rev-vdW-DF2 single point on a slab in our DFT code, with a search for lower electronic states, 3 runs (64 to 66 atoms): 20 to 585 s each on 16 vCPUs (AMD EPYC, Intel Xeon).", "r²SCAN+rVV10 single point on a slab in our DFT code, with a search for lower electronic states, 2 runs (64 to 66 atoms): 166 s each on 16 vCPUs (AMD EPYC).", "optB88-vdW single point on a slab in our DFT code, with a search for lower electronic states, 2 runs (64 to 66 atoms): 41 to 45 s each on 16 vCPUs (AMD EPYC).", "RPBE single point on a slab in our DFT code, with a search for lower electronic states, 2 runs (64 to 66 atoms): 45 to 80 s each on 16 vCPUs (AMD EPYC, Intel Xeon).", "searches for saddles and their ends with a learned potential, and not DFT (66 atoms): 15 s on one shared H100.", "rev-vdW-DF2 force constants of an adsorbate by finite differences in our DFT code (66 atoms): 145 s on 16 vCPUs (AMD EPYC)."]}